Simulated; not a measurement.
{"formula": "KSn3As3", "space_group": "Pnma", "property": "Mössbauer parameters", "of": {"nucleus": "119Sn"}, "method": {"name": "r²SCAN+rVV10", "program": "dft", "known_error": "In our tests its isomer shifts missed 27 measured ones by 0.12 mm/s on average, and its splittings were typically a quarter off, and too large for tin(II)."}, "notes": ["The parameters are for atoms at rest. Velocities are for the γ ray of 23.87 keV. The splitting has the sign of eQVzz, for the excited level's tabulated quadrupole moment Q of −132 mb (Stone, IAEA, INDC(NDS)-0833, 2021). A site's number counts its element's sites in the structure's order.", "The isomer shift is against CaSnO₃ or SnO₂, from the density at the nucleus by a straight line that is fitted to the measured shifts of 27 sites. How well it ranks similar crystals hasn't been tested.", "Spin–orbit coupling is left out, which can move the gradients at and beside Sn. In our tests it moved some heavy elements' by next to nothing, and Bi's in Bi₂Se₃ by over half.", "Where the asymmetry is near 1, the signs and Vzz's axis say little."], "caution": "The crystal's structure or ground state is in some doubt; see the notes after the results.", "values": {"sites": {"Sn1": {"isomer_shift_mm_per_s": 2.78, "quadrupole_splitting_mm_per_s": 1.12, "Vzz_1e21_V_per_m2": -13.3, "asymmetry": 0.26, "Vzz_axis": "at 62° to its shortest bond (to As)"}, "Sn2": {"isomer_shift_mm_per_s": 1.87, "quadrupole_splitting_mm_per_s": 0.53, "Vzz_1e21_V_per_m2": -5.83, "asymmetry": 0.81, "Vzz_axis": "towards a neighbouring As"}, "Sn3": {"isomer_shift_mm_per_s": 2.17, "quadrupole_splitting_mm_per_s": 0.96, "Vzz_1e21_V_per_m2": -11.2, "asymmetry": 0.42, "Vzz_axis": "towards a neighbouring Sn"}}, "mean_isomer_shift_mm_per_s": 2.28}, "structure": {"cell": {"a": 10.279, "b": 4.1, "c": 19.242}, "sites": [["K", "4c", 0.2182, 0.25, 0.0426], ["Sn", "4c", 0.0145, 0.25, 0.6212], ["Sn", "4c", 0.3323, 0.25, 0.3516], ["Sn", "4c", 0.3874, 0.25, 0.7414], ["As", "4c", 0.0126, 0.25, 0.8806], ["As", "4c", 0.13, 0.25, 0.4321], ["As", "4c", 0.2762, 0.25, 0.2186]], "relaxed_in": "r²SCAN+rVV10", "starting_structure": "a calculated one from the Materials Project"}, "ground_state": {"method": "r²SCAN+rVV10", "program": "dft", "energy_above_hull_meV_per_atom": 0, "magnetic_order": "none"}, "notes_on_the_results": {"notes": ["By Löwdin's projections, Sn1's valence shell holds 1.67 s and 2.31 p electrons, of which the p orbital along the axis of Vzz holds 0.94 electrons, and the two across it 0.69 each on average; Sn2's valence shell holds 1.33 s and 2.25 p electrons, of which the p orbital along the axis of Vzz holds 0.78 electrons, and the two across it 0.74 each on average; Sn3's valence shell holds 1.45 s and 2.28 p electrons, of which the p orbital along the axis of Vzz holds 0.87 electrons, and the two across it 0.70 each on average. These counts move charge from anions to cations, so they compare only between sites with like neighbours, and to about 0.03 electron. In our tests such counts followed large changes of a gradient, but not always those of about 10%. In a few test crystals an s electron was worth about +3.6 mm/s of shift, and a p electron −0.4.", "The remaining notes are on the crystal's structure and ground state.", "At its size, the gap in r²SCAN+rVV10 is typically 20 to 40% too narrow, by our tests, and can be under half the real one."]}, "run_times": {"this_property": ["r²SCAN+rVV10 single point with electric field gradients (28 atoms, 48 k-points): 37 s on 16 vCPUs (Intel Xeon).", "r²SCAN+rVV10 single point (28 atoms, 48 k-points): 2.3 min on 4 vCPUs (Intel Xeon 6975P-C).", "Together these used 19 vCPU-minutes."]}}